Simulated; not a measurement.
{"formula": "FeNi12As3", "space_group": "P4/mmm", "property": "plasma frequency and Fermi velocity", "method": {"name": "r²SCAN", "program": "The DFT code and BoltzTraP2 26.3.1", "known_error": "In our tests on 28 metals, its plasma frequencies missed the measured ones by 13% in the median and were mostly too high, most of all in the magnets Fe and FeSn, at 1.7 and 2.6 times the measured."}, "notes": ["BoltzTraP2 interpolated the bands from 1805 irreducible k-points. The sums over the Fermi surface are at 300 K, without spin–orbit coupling. The plasma frequency is Drude's, unscreened. All electrons are taken to have one mean free path λ, which isn't calculated. Correlations that make electrons heavier are left out.", "These are the figures of the magnetic order that is given, and can change much with that order.", "The remaining notes are on the crystal's structure and ground state.", "r²SCAN puts the magnetic metals Cr, Fe and Co too low in energy beside many of their compounds, so one that has been made can seem unstable, most of all where that element is among its competing phases.", "r²SCAN can give a metal moments that are too large, or that the real one lacks, and can choose the wrong order."], "caution": "The crystal's structure or ground state is in some doubt; see the notes after the results.", "values": {"plasma_frequency_eV": 3.82, "rms_fermi_velocity_1e5_m_per_s": 2.75, "resistivity_times_mean_free_path_1e-16_ohm_m2": 12.1, "lowest_plasma_frequency_eV": 3.18, "highest_plasma_frequency_eV": 4.11, "resistivity_times_mean_free_path_along_best_axis_1e-16_ohm_m2": 10.6, "resistivity_times_mean_free_path_along_worst_axis_1e-16_ohm_m2": 17.1, "spin_polarisation_of_current_percent": 76}, "structure": {"cell": {"a": 3.544, "c": 14.23}, "sites": [["Fe", "1a", 0, 0, 0], ["Ni", "1c", 0.5, 0.5, 0], ["Ni", "1d", 0.5, 0.5, 0.5], ["Ni", "2h", 0.5, 0.5, 0.2497], ["Ni", "4i", 0, 0.5, 0.122], ["Ni", "4i", 0, 0.5, 0.3744], ["As", "1b", 0, 0, 0.5], ["As", "2g", 0, 0, 0.2478]], "relaxed_in": "r²SCAN", "starting_structure": "a calculated one from the Alexandria database"}, "ground_state": {"method": "r²SCAN", "program": "dft", "energy_above_hull_meV_per_atom": 59, "magnetic_order": "ferromagnetic", "kind_of_order_is_decided_in_this_method": false}, "notes_on_the_results": {"notes": ["The plasma frequency is 4.11 eV in the ab plane and 3.18 along c, with a root mean square of 3.82.", "The resistivity times λ is 10.6 × 10⁻¹⁶ Ω m² in the ab plane and 17.1 along c, with a harmonic mean of 12.1.", "The mean plasma frequency is 3.59 eV for the majority spin and 1.32 eV for the minority spin, which add in squares. In these sums the two spins have 0.26 and 0.57 states per eV and atom, with root-mean-square velocities of 4.62 and 1.14 × 10⁵ m/s. With one relaxation time, the current's spin polarisation is 76%, in favour of the majority spin.", "The remaining notes are on the crystal's structure and ground state.", "The magnetic order is undecided, since the lowest states are too close to rank with confidence."]}, "run_times": {"this_property": ["r²SCAN single point with band energies, 22 runs (16 atoms, 1,352 k-points, spin-polarised): from 84 s (bands at 245 k-points) to 2.8 min (bands at 258 k-points) on 16 vCPUs (Intel Xeon), summing to 44 min.", "BoltzTraP2, band interpolation and Boltzmann transport, 5 runs (16 atoms, 23 bands): from 6 s (56 irreducible k-points) to 43 s (1,805 irreducible k-points) on 4 vCPUs (AMD EPYC), summing to 86 s.", "Together these used 12 vCPU-hours."]}}